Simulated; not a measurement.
{"material": "amorphous Ge₈Se₆₅Te₂₇", "nominal_atomic_percent": {"Ge": 8.0, "Se": 65.0, "Te": 27.0}, "how_its_cells_were_made": "A learned potential (a NEP) cooled 6 melts of about 100 atoms (starting temperature 1200 K) at 0.7 K/ps, under 0.3 GPa, and another, PET-MAD, annealed them. VASP, in r²SCAN+rVV10 without spin, then relaxed each glass's atoms and volume at 0 K. The melts were cooled under a load, which was chosen to bring six trial glasses near their measured densities. So fast a quench leaves more disorder than a real glass has, and the composition may really crystallise or unmix.", "cell": "Number 4 of 5. One cell's values scatter about the glass's.", "atoms_in_the_cell": {"Ge": 8, "Se": 65, "Te": 27}, "structure": {"method": "A learned potential's quench, last relaxed in r²SCAN+rVV10 by our DFT code.", "cubic_cell_side_angstrom": 14.782, "positions_angstrom": {"Ge": [[5.03, 9.84, 0.04], [13.91, 8.1, 11.33], [0.45, 0.73, 7.27], [13.3, 0.3, 0.46], [4.13, 13.44, 4.69], [2.48, 11.27, 2.28], [9.8, 13.34, 10.35], [13.8, 12.9, 7.92]], "Se": [[3.03, 5.77, 1.46], [7.57, 0.91, 0.61], [3.15, 14.33, 12.18], [3.21, 13.23, 1.11], [0.13, 10.0, 12.38], [11.99, 2.3, 0.68], [2.51, 1.41, 10.86], [13.65, 14.19, 2.63], [0.07, 2.93, 6.45], [3.81, 9.33, 2.02], [4.61, 2.98, 13.5], [0.86, 3.94, 8.39], [3.83, 11.1, 13.21], [12.99, 8.57, 9.14], [5.75, 9.11, 10.45], [3.31, 0.84, 5.27], [0.43, 11.1, 8.57], [10.58, 5.14, 6.65], [12.59, 13.43, 13.76], [13.12, 4.77, 10.75], [5.52, 3.65, 4.82], [14.01, 0.11, 9.23], [10.43, 0.83, 10.57], [9.2, 9.49, 10.16], [9.54, 3.18, 12.94], [10.96, 4.09, 10.11], [0.89, 6.52, 10.94], [11.47, 3.38, 7.91], [6.09, 12.8, 5.81], [12.5, 6.17, 3.7], [9.1, 13.18, 8.08], [12.5, 6.4, 6.04], [2.87, 3.47, 2.12], [7.06, 10.89, 0.66], [3.92, 12.57, 8.28], [2.83, 7.88, 8.33], [13.7, 4.19, 3.3], [9.15, 0.86, 13.71], [6.77, 9.07, 4.44], [10.32, 5.92, 0.59], [3.17, 4.24, 7.68], [11.87, 12.19, 10.53], [11.33, 9.12, 13.53], [7.07, 5.38, 4.44], [11.72, 11.71, 8.18], [9.01, 4.2, 3.75], [4.98, 13.94, 2.49], [11.97, 2.59, 3.03], [12.25, 7.07, 12.68], [2.84, 0.66, 7.59], [8.13, 12.56, 11.84], [2.15, 8.1, 4.49], [5.06, 2.94, 2.62], [5.4, 7.68, 13.85], [3.84, 5.89, 9.14], [14.35, 13.86, 5.81], [9.73, 0.37, 3.49], [6.9, 5.42, 10.75], [6.22, 12.91, 10.49], [8.12, 1.77, 6.6], [0.63, 0.94, 14.26], [0.35, 8.31, 5.98], [14.09, 10.28, 5.24], [0.22, 10.87, 1.57], [2.45, 11.79, 4.6]], "Te": [[11.3, 13.23, 2.96], [8.04, 1.74, 10.86], [7.09, 14.74, 8.52], [7.8, 3.82, 8.86], [8.8, 8.05, 1.12], [1.8, 6.03, 13.27], [2.09, 12.43, 9.99], [10.45, 1.1, 5.9], [5.37, 0.59, 13.96], [4.58, 8.69, 6.62], [6.37, 6.85, 1.31], [6.68, 11.38, 3.33], [12.19, 9.72, 3.64], [14.09, 2.82, 12.25], [5.86, 10.66, 8.35], [0.97, 6.75, 2.58], [8.59, 5.76, 12.64], [4.61, 2.89, 10.95], [0.48, 13.48, 12.99], [10.23, 10.81, 5.22], [14.51, 4.45, 14.37], [8.78, 3.98, 1.2], [8.78, 8.7, 6.14], [10.63, 7.65, 9.19], [3.43, 9.25, 11.47], [0.55, 8.87, 0.0], [8.91, 8.87, 12.71]]}}, "density": {"method": "The volume that VASP's r²SCAN+rVV10 gave after the learned potential's quench.", "known_error": "It was about 4% under the measured density in 32 chalcogenide glasses and films.", "g_per_cm3": 4.71}, "thermal_conductivity": {"method": "Calculated by the harmonic theory of Allen and Feldman, in r²SCAN+rVV10 without spin, by our plane-wave PAW DFT code. That relaxed the cell's atoms again at its volume, to 0.003 eV/Å, and found its force constants by perturbation theory, at 300 eV and Γ. They were interpolated to 4×4×4 wavevectors, with the long-ranged forces of the Born charges. A mode's diffusivity sums its couplings to the others by the heat flux, and we gave that sum's delta function a Gaussian's standard deviation of 0.33 meV, which is four spacings of the lower half of the modes. The modes have Bose–Einstein statistics, and the structure is frozen at every temperature. Anharmonicity, the long free paths of sound waves, any electrons' heat and a film's interfaces are left out.", "known_error": "It usually reads low, and it failed its check on changes. For about 35 chalcogenide glasses and films at room temperature, it gave a median of about 0.75 of the measured value, and 0.6 to 1.15 for eight in ten. Most bulk selenides read about 0.7, as did Ge₂Sb₂Te₅, the best-measured film, while one laboratory's films and two Te-rich glasses mostly read high. It followed the changes among bulk Ge–Ga–Se glasses, but among like tellurides it did worse than assuming none. Other temperatures are unchecked, and many such glasses soften or crystallise below 600 K.", "at_300_k_w_per_m_k": 0.136, "along_x_y_and_z_at_300_k_w_per_m_k": [0.129, 0.132, 0.145], "by_temperature_w_per_m_k": {"100 K": 0.127, "150 K": 0.132, "200 K": 0.134, "250 K": 0.135, "300 K": 0.136, "400 K": 0.136, "500 K": 0.136, "600 K": 0.137}}, "dielectric_response": {"method": "Perturbation theory in r²SCAN+rVV10 by our DFT code, on one shifted k-point, with the ions' part from the harmonic modes at Γ. One soft mode can dominate that part in a cell.", "known_error": "These weren't checked against measurements, and defect levels in a quenched cell's gap can inflate them. In 99 chalcogenide cells the electronic constant was a median 6% above that of a method in VASP, and the static one 9%. In this cell, the program warned that the k-points may be too few for this response.", "electronic_dielectric_constant": 9.97, "static_dielectric_constant": 19.0, "mean_born_charges_e": {"Ge": 2.42, "Se": -0.75, "Te": 1.09}}, "notes_on_the_results": {"remarks": ["One melt gave no relaxation. The relaxation stalled."]}, "run_times": ["r²SCAN+rVV10 relaxation, perturbation theory with a field and Allen–Feldman sums in our DFT code (100 atoms): 2,833 s on 16 vCPUs (AMD EPYC)."]}